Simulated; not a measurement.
{"formula": "HgGaSCl", "space_group": "P3m1", "property": "refractive index and optical absorption", "method": {"name": "r²SCAN+rVV10 by independent particles, moved to HSE06's gap, without excitons, local fields, phonons or spin–orbit coupling", "program": "dft", "known_error": "In our tests on 54 crystals with direct gaps over 1.2 eV, it missed the refractive index measured below the gap by 3% on average, while Abbe numbers were about a quarter too high, and absorption near the edge was often only half the measured."}, "notes": ["Local fields would lower the index and the absorption most for light polarised perpendicular to its layers. In our tests on four layered semiconductors, that index less the one within the layers was 0.2 to 0.6 too high, so a large birefringence may be half the real one, and a small one many times too small or of the wrong sign.", "The onsets share the error of HSE06's gap. In our tests on 150 semiconductors to which it gave 1 to 4 eV, HSE06 missed the measured gap by 0.3 eV on average, and was up to about 1 eV too narrow in ionic ones.", "The remaining notes are on the crystal's structure and ground state.", "Without spin–orbit coupling, a narrow gap in r²SCAN+rVV10 of a compound of Sb, Te, Hg or Tl can be too wide as well as too narrow."], "caution": "The crystal's structure or ground state is in some doubt; see the notes after the results.", "structure": {"cell": {"a": 3.598, "c": 9.105}, "sites": [["Hg", "1a", 0, 0, 0], ["Ga", "1b", "1/3", "2/3", 0.4478], ["S", "1c", "2/3", "1/3", 0.3368], ["Cl", "1b", "1/3", "2/3", 0.681]], "relaxed_in": "r²SCAN+rVV10", "starting_structure": "a calculated one from the Alexandria database"}, "values": {"refractive_index_at_long_wavelengths": 2.44, "electronic_permittivity": 5.95, "refractive_index_at_589_nm": 2.79, "refractive_index_at_589_nm_by_polarisation": {"across c": 2.9, "along c": 2.56}, "birefringence_at_long_wavelengths": 0.172, "birefringence_at_589_nm": 0.342, "abbe_number": null, "onset_of_direct_absorption_at_1_per_μm_eV": 2.26, "onset_above_band_gap_eV": 0.89, "onset_of_direct_absorption_at_10_per_μm_eV": 2.63, "direct_absorption_at_589_nm_per_μm": 0, "efficiency_of_an_ideal_solar_cell_0.5_μm_thick_by_direct_absorption_percent": 9.0}, "ground_state": {"method": "r²SCAN+rVV10", "program": "dft", "energy_above_hull_meV_per_atom": 57, "magnetic_order": "none"}, "notes_on_the_results": {"notes": ["Every transition is moved up by 0.29 eV, which makes the least direct gap 2.24 eV, as in HSE06. The band gap in HSE06 is 1.36 eV, and without phonons nothing is absorbed between the two.", "The transition across r²SCAN+rVV10's least direct gap, at M, is allowed: its Kane energy 2|p|²/m is 1.76 eV, as a mean over polarisations (1.6 across c and 2.0 along c).", "The polarisations' onsets lie close together: their spread, from where one reaches 1 per μm to where all do, is 0.01 eV.", "Up to 9 eV, the mean ε₂, smoothed by 0.1 eV, has peaks of 6.1 at 2.9 eV, 5.4 at 4.3 eV and 9.2 at 6.3 eV.", "The mean index rises by 0.5150 from 656 to 486 nm, for an Abbe number of 3.5, which doesn't count, since the crystal absorbs at or near those wavelengths.", "Sunlight (AM1.5G) offers 34.2 mA/cm² above the band gap of 1.36 eV, of which a film 500 nm thick on a mirror, with no reflection at its front, absorbs 9.5 by direct transitions. With only the radiative loss of a perfect absorber with that gap, a film's efficiency would be 9.0%. With so indirect a gap a real film also absorbs with a phonon's help, as silicon does, and could be far more efficient.", "The remaining notes are on the crystal's structure and ground state.", "The crystal's relaxation moved far from the starting structure.", "The crystal's relaxation began in space group Cm with 4 atoms in the primitive cell, and ended within 0.03 Å of the higher symmetry of space group P3m1."]}, "run_times": {"this_property": ["HSE06 single point with band energies (4 atoms, 144 k-points, bands at 4 k-points): 23 s on 16 vCPUs (Intel Xeon).", "r²SCAN+rVV10 single point with independent-particle optics (4 atoms, 192 k-points, 43 bands, k·p interpolation between the k-points): 52 s on 4 vCPUs (Intel Xeon).", "r²SCAN+rVV10 single point with independent-particle optics (4 atoms, 192 k-points, 1 k-point for the optics, 8 empty bands): 26 s on 4 vCPUs (Intel Xeon).", "Together these used 11 vCPU-minutes."]}}